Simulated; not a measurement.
{"formula": "BaFeSi4O10", "space_group": "P2_12_12", "property": "band gap and magnetic moments under pressure", "method": {"name": "r²SCAN+U (U = 2.5 eV on Fe), from cells of slightly less and more volume with the shape and atoms relaxed, at 0 K", "program": "dft", "known_error": "In our tests of r²SCAN on nine mostly stiff crystals without moments, the gap's dE/d ln V was on average 1.0 eV from the measured one and its dE/dP 7 meV per GPa, though a soft crystal's error per GPa can be many times that, and those tests say nothing of a magnet's slopes."}, "notes": ["The remaining notes are on the crystal's structure and ground state.", "In our tests on oxides, the gap in r²SCAN with a U missed measured ones by 0.5 eV on average, and was about as often too wide as too narrow.", "r²SCAN+U can choose the wrong magnetic order, or give one to a crystal that really has none."], "caution": "Some of these results are doubtful; see the notes after them.", "values": {"gap_slope_with_pressure_meV_per_GPa": -15.3, "gap_slope_with_log_volume_eV": 0.84, "least_direct_gap_slope_with_log_volume_eV": 3.26, "log_moment_slope_with_log_volume": 0.07, "hydrostatic_bulk_modulus_GPa": 55.2}, "measured": ["Measured on BaFeSi4O10 (gillespite I (tetragonal), P4/ncc): bulk modulus 62 GPa (single crystal, isothermal, static compression)."], "structure": {"cell": {"a": 7.416, "b": 7.564, "c": 8.084}, "sites": [["Ba", "2a", 0, 0, 0.0236], ["Fe", "2b", 0, 0.5, 0.81], ["Si", "4c", 0.1846, 0.2798, 0.3279], ["Si", "4c", 0.2426, 0.6844, 0.2948], ["O", "4c", 0.0274, 0.7194, 0.2731], ["O", "4c", 0.1499, 0.2762, 0.8528], ["O", "4c", 0.1923, 0.2552, 0.5263], ["O", "4c", 0.2259, 0.6266, 0.7769], ["O", "4c", 0.2251, 0.9705, 0.7194]], "relaxed_in": "r²SCAN+U (U = 2.5 eV on Fe)", "starting_structure": "a calculated one from the Materials Project"}, "ground_state": {"method": "r²SCAN+U", "program": "dft", "energy_above_hull_meV_per_atom": 0, "band_gap_eV": 3.51, "magnetic_order": "ferromagnetic", "kind_of_order_is_decided_in_this_method": false}, "notes_on_the_results": {"notes": ["With 2% less and more volume (steps of 0.02 in ln V), and the shape and atoms relaxed, in the same magnetic order, the pressure changes by +1.14 and −1.07 GPa, which is a bulk modulus of 55.2 GPa. Each 1% of volume changes a by 0.37%, b by 0.16% and c by 0.47%.", "The r²SCAN+U gap changes by −20 meV when squeezed and by +14 meV when stretched, so dE/d ln V is 0.84 eV and dE/dP is −15.3 meV per GPa.", "The least direct gap changes by −64 meV when squeezed and by +67 meV when stretched, so its dE/d ln V is 3.26 eV and its dE/dP is −59.2 meV per GPa.", "The integral of the spin density's size, which is 0.26 μB per atom, changes by −0.14% when squeezed and by +0.15% when stretched, so d ln m/d ln V is 0.07. The net moment doesn't change.", "A slope of under 1 eV in the volume is within the method's error, so even its sign is unsure.", "The remaining notes are on the crystal's structure and ground state.", "The magnetic order is undecided, since the lowest states are too close to rank with confidence.", "The gap depends on the order: in r²SCAN+U and on the same k-points, another state, with opposed spins and no net moment, has a gap that is 0.10 eV wider."]}, "run_times": {"this_property": ["r²SCAN+U relaxation in a fixed cell, 6 runs (32 atoms, 96 k-points, spin-polarised): from 47 s (1 step) to 2.5 min (6 steps) on 16 vCPUs (AMD EPYC), summing to 11 min.", "r²SCAN+U single point with band energies, 3 runs (32 atoms, 96 k-points, spin-polarised): from 57 s (bands at 31 k-points) to 79 s (bands at 32 k-points) on 16 vCPUs (AMD EPYC), summing to 3.5 min.", "Together these used 3.8 vCPU-hours."]}}